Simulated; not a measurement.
{"formula": "CdCr2Se4", "space_group": "Fd-3m", "property": "the elastic constants, and the bulk, shear and Young's moduli", "method": {"name": "small strains, starting from the crystal as relaxed in r²SCAN+D3", "program": "our DFT code", "run_in": "r²SCAN+D3", "as_run": ["Our DFT code strained the relaxed crystal, in r²SCAN+D3."], "in_general": "The cell is strained slightly along each independent direction, its atoms are relaxed, and the elastic constants are read from the stresses, in the ground state's own method and magnetic order. The moduli are Hill's means for a dense polycrystal at 0 K. They say how a perfect crystal gives at first, and nothing of when it yields or breaks. Our DFT code, VASP or ABINIT gives the forces and stresses, and our own scripts fit the constants to them. Outside our DFT code they also relax the atoms, and they correct VASP's stress for its cutoff."}, "notes": ["Our DFT code strained the relaxed crystal, in r²SCAN+D3."], "caution": "Some of these results are doubtful; see the notes after them.", "structure": {"origin_choice": 2, "cell": {"a": 10.743}, "sites": [["Cd", "8a", 0.125, 0.125, 0.125], ["Cr", "16d", 0.5, 0.5, 0.5], ["Se", "32e", 0.2644, 0.2644, 0.2644]], "relaxed_in": "r²SCAN+D3", "starting_structure": "a measured one from the Crystallography Open Database"}, "values": {"bulk_modulus_in_GPa": 77, "shear_modulus_in_GPa": 28, "Young's_modulus_in_GPa": 74}, "notes_on_the_results": {"notes": ["Elastic constants in GPa (atoms relaxed under strains of about 1%): C₁₁ = 99.7, C₁₂ = 65.2, C₄₄ = 37.7.", "A polycrystal, by Hill's mean: bulk modulus 76.7 GPa, shear modulus 27.5 GPa, Young's modulus 73.8 GPa, Poisson's ratio 0.34."], "on_the_method": {"caveats": ["D3's coefficients change steeply with this crystal's size, which may have given it a false cell, energy, modulus or magnetic order."]}}, "run_times": {"this_calculation": ["Our DFT code, r²SCAN+D3 relaxation in a fixed cell for the elastic constants, 3 runs (14 atoms, 6×6×6 k-mesh, spin-polarised): from 63 s (3 steps) to 3.1 min (4 steps) on 16 vCPUs (Intel Xeon), summing to 6.2 min."]}}